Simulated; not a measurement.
{"formula": "BaCrO4", "space_group": "Cmcm", "property": "orbital make-up of the electronic states", "method": {"name": "r²SCAN, with Löwdin's projections of the states", "program": "our DFT code", "known_error": "In our tests on 61 crystals, our DFT code and VASP agreed within 0.05 eV on a centre and 1 point on a share nine times in ten, but another choice of orbitals often changes a share by 10 to 60% of itself, and typically moves a centre by 0.1 eV, or by 0.3 for an early metal's d and 0.7 for a metal's p."}, "notes": ["Our DFT code projects the states on free atoms' orbitals, made orthogonal by Löwdin's method, and our own script averages over energy, so counts and shares are approximate.", "A shell's centre is the mean energy of the middle 80% of its filled states, over all its element's atoms, and its marks are the means around their 10% and 90% points. Its count includes its share of the bonds, so a formally empty shell has one too.", "What a shell has below the lowest energy that is counted, as in the 2s bands of N, O and F, is left out, so its count can be short.", "Energies are from the valence-band top, and states are counted down to −12 eV, or −17 for Ba 5p. A shell may have gaps between its marks, so its centre is a mean and needn't be a level. Weight in a distant band can pull a mark far out, and the centre too.", "The shares of the highest filled and the lowest empty state are means over any states that are degenerate with them. Those within 0.3 eV can differ, since a flatter band nearby can outweigh that state.", "The rest of the states lies in shells that aren't named, such as most elements' outer s, or in no orbital, as between the atoms. Most metals' empty p shells aren't projected on, so their neighbours' counts and shares take in part of that weight.", "The empty d shell of Ba is projected on for the shares, and not for the counts.", "The d shell of Ba is wide enough to take in part of the neighbours' states, so its weight in the filled states can be too high.", "These states are calculated without spin–orbit coupling, which would split Ba 5p.", "The remaining notes are on the crystal's structure and ground state.", "In a chromate or an alkali metal's vanadate, the gap in r²SCAN can be too wide, as four were by 15 to 23% in our tests."], "caution": "The crystal's structure or ground state is in some doubt; see the notes after the results.", "values": {"filled_shells": {"Ba 5p": {"electrons_per_atom": 5.9, "centre_eV": -9.7, "lower_mark_eV": -9.9, "upper_mark_eV": -8.6}, "Cr 3d": {"electrons_per_atom": 3.9, "centre_eV": -3.32, "lower_mark_eV": -3.7, "upper_mark_eV": -3.0}, "O 2p": {"electrons_per_atom": 4.8, "centre_eV": -1.76, "lower_mark_eV": -3.5, "upper_mark_eV": -0.3}}, "shares_within_0.3_eV_of_the_valence_band_top_percent": {"O 2p": 98, "Ba 5d": 1, "the rest": 1}, "shares_within_0.3_eV_of_the_conduction_band_bottom_percent": {"Cr 3d": 52, "O 2p": 30, "Ba 5d": 14, "the rest": 4}, "shares_of_the_highest_filled_state_percent": {"O 2p": 99}, "shares_of_the_lowest_empty_state_percent": {"Cr 3d": 53, "O 2p": 24, "Ba 5d": 20, "the rest": 3}}, "structure": {"cell": {"a": 7.793, "b": 6.918, "c": 7.981}, "sites": [["Ba", "4c", 0, 0.1512, 0.25], ["Cr", "4c", 0, 0.6529, 0.25], ["O", "8f", 0, 0.2047, 0.5855], ["O", "8g", 0.1688, 0.5114, 0.25]], "relaxed_in": "r²SCAN", "starting_structure": "a calculated one from the Alexandria database"}, "ground_state": {"method": "r²SCAN", "program": "our DFT code", "energy_above_hull_meV_per_atom": 36, "magnetic_order": "none"}, "notes_on_the_results": {"notes": ["The highest energy at which Ba 5p holds most of the states is −9.50 eV, and the next band begins 5.70 eV above that.", "The remaining notes are on the crystal's structure and ground state.", "The crystal lies 36 meV per atom above another structure of this formula, one from the Materials Project in space group Pnma."]}, "run_times": {"this_property": ["Our DFT code, r²SCAN single point with density of states, 2 runs (12 atoms, 100 k-points, 847-point k-mesh for the density of states): 15 to 18 s each on 16 vCPUs (AMD EPYC).", "Of these, the runs added for the analysis of the shells (methods run: r²SCAN) used 4.8 vCPU-minutes.", "Of these, the runs added for the analysis of the band edges (methods run: r²SCAN) used 4.0 vCPU-minutes.", "A calculation may also rest on runs that weren't added for it."]}}